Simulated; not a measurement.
{"formula": "Fe2RhCu", "space_group": "I4/mmm", "property": "magnetocrystalline anisotropy and orbital moments", "method": {"name": "r²SCAN with spin–orbit coupling, in the projected form, by second variation, summed by tetrahedra", "program": "dft", "known_error": "On 20 ferromagnetic metals in our tests, given their measured structures and orders, it had the measured easy direction for 16 and the anisotropy constant within a factor of two for 10, but another order can reverse its sign. r²SCAN has no unique form for spins that can tilt. On 60 random magnets with small cells, in the DFT code but with smearing, older PAW data and coarser k-meshes, the spin–orbit part in its multicollinear form, which we trust less, differed from the projected form's by a median of 21%, and had the other sign for 6. In the projected form, second variation came within 10% of self-consistent runs for 56 of the 58 of those that had both."}, "notes": ["The anisotropy field is 2K/M, the magnetic hardness is √(K/μ₀M²), and the bound on the energy product is for a coercivity as large as that field.", "The anisotropy is for 0 K, and includes the dipolar energy. We haven't tested the orbital moments against measurements.", "The remaining notes are on the crystal's structure and ground state.", "r²SCAN puts the magnetic metals Cr, Fe and Co too low in energy beside many of their compounds, so one that has been made can seem unstable, most of all where that element is among its competing phases.", "r²SCAN can give a metal moments that are too large, or that the real one lacks, and can choose the wrong order."], "caution": "The crystal's structure or ground state is in some doubt; see the notes after the results.", "structure": {"cell": {"a": 3.7, "c": 7.32}, "sites": [["Fe", "4d", 0, 0.5, 0.25], ["Rh", "2a", 0, 0, 0], ["Cu", "2b", 0, 0, 0.5]], "relaxed_in": "r²SCAN", "starting_structure": "a calculated one from the Alexandria database"}, "values": {"anisotropy_constant_MJ_per_m3": 2.83, "anisotropy_energy_meV_per_magnetic_atom": 0.44, "easy_axis": "c", "direction_is_clear_of_the_k_point_error": true, "anisotropy_field_T": 4.5, "magnetic_hardness_parameter": 1.18, "bound_on_the_energy_product_kJ_per_m3": 506, "spin_magnetisation_T": 1.59, "orbital_moments_μB": {"spins along c": {"Fe": 0.062, "Rh": 0.056, "Cu": 0.006}, "spins along a": {"Fe": 0.055, "Rh": 0.053, "Cu": 0.007}}}, "ground_state": {"method": "r²SCAN", "program": "dft", "energy_above_hull_meV_per_atom": 105, "magnetic_order": "ferromagnetic"}, "notes_on_the_results": {"notes": ["Spin–orbit coupling is added to the collinear state by second variation. In r²SCAN the spin moments within atomic spheres are Fe 3.12, Rh 0.79, Cu 0.11 μB. The magnetic atoms are taken to be those of Fe.", "The easy axis is c. Spins at right angles to it, along a, cost 0.44 meV per magnetic atom more, so K = 2.83 MJ/m³, to within about 0.04 from the k-points and how they are summed.", "In meV per magnetic atom, the energy along a less that along c is made of +0.48 from spin–orbit coupling in second variation with smearing, +0.01 from removing the smearing and −0.04 from the dipolar fields between the atoms (without a sample's shape). Half the change in each element's spin–orbit energy is Fe +0.10, Rh +0.37, Cu −0.01. That splits what two elements cause together equally between them, and would add up to the first part if second order were exact.", "Orbital moments are means over a site's atoms, projected on orthogonalised (Löwdin) atomic orbitals, in second variation, and positive where parallel to the atom's spin.", "The dipolar part is summed over the spin density of the run without spin–orbit coupling. It leaves out each atom's field on itself, taking an atom to be all the points that lie nearest to it.", "In its projected form, r²SCAN sees the spin density only along the direction that is being tested, so a tilt of the spins away from that direction has no exchange field.", "The finest k-mesh has 6,912 points. The directions' energies are summed on it by tetrahedra, which have no smearing but converge more slowly with the k-mesh. The density, the spin and orbital moments and the elements' shares have a Gaussian smearing of 0.1 eV. The PAW data and the cutoff, of 561 eV, are the defaults of the DFT code.", "The remaining notes are on the crystal's structure and ground state.", "The ground state leaves out spin–orbit coupling, which is strong on Rh, and can change or remove the moments, and with them the order and any gap."]}, "run_times": {"this_property": ["r²SCAN single point (4 atoms, 864 k-points, spin-polarised): 36 s on 4 vCPUs (Intel Xeon).", "NumPy and SciPy, dipolar sum over the spin density: 2 s on 4 vCPUs (Intel Xeon).", "r²SCAN single point with force-theorem magnetic anisotropy, continued from the converged state (4 atoms, 864 k-points, 6,912-point k-mesh for the non-self-consistent bands, spin-polarised): 3.3 min on 4 vCPUs (Intel Xeon).", "Together these used 16 vCPU-minutes."]}}